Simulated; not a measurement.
{"formula": "Sn", "space_group": "Fd-3m", "property": "relaxed structure and ground state", "method": {"name": "LDA", "program": "dft", "in_general": "The crystal is relaxed with density functional theory in a plane-wave PAW code, using LDA, the local density approximation, with spin. DFT starts from a learned potential's guess (PET-MAD or PET-OMat) where that lies near the starting structure, and from the starting structure too where the guess goes far. A few collinear magnetic orders are tried wherever a moment survives, and the relaxation keeps the starting symmetry unless such an order lowers it. All this is at 0 K, for perfectly ordered crystals, without zero-point energy, spin–orbit coupling, a Hubbard U or long-range dispersion forces."}, "structure": {"origin_choice": 2, "cell": {"a": 6.473}, "sites": [["Sn", "8a", 0.125, 0.125, 0.125]], "relaxed_in": "LDA", "starting_structure": "a measured one from the Crystallography Open Database", "before_relaxation": {"space_group": "Fd-3m", "origin_choice": 2, "cell": {"a": 6.491}, "sites": [["Sn", "8a", 0.125, 0.125, 0.125]]}}, "values": {"volume_Å3_per_atom": 33.9, "density_g_per_cm3": 5.81, "formation_energy_eV_per_atom": 0.018, "band_gap_eV": 0.0, "magnetic_order": "none"}, "measured": ["Measured at an unlisted temperature: a = 6.491 Å (Wyckoff, Crystal Structures, volume 1, 1963; COD 9008568). The relaxed volume is 0.8% smaller."], "notes_on_the_results": {"notes": ["Relaxed Sn: space group Fd-3m, 2 atoms in the primitive cell, 33.90 Å³ per atom, 5.81 g/cm³", "Neighbours: Sn has 4 Sn at 2.80 Å [tetrahedron].", "Formation energy: 0.018 eV per atom, from white Sn (space group I4_1/amd; LDA puts this form 18 meV per atom lower than grey Sn).", "Magnetism: no moments survive from a start with parallel spins.", "Band gap (LDA): none, as the valence and conduction bands overlap, by at least 0.19 eV. The density of states at the Fermi level, averaged over about 0.1 eV, is 0.06 per eV per atom."]}, "run_times": {"this_calculation": ["LDA single point (2 atoms, 5×5×5 k-mesh, spin-polarised): 2 s on 4 vCPUs (Intel Xeon).", "LDA relaxation, 2 runs (2 atoms, 4 steps): 5 s (11×11×11 k-mesh) and 10 s (15×15×15 k-mesh) on 4 vCPUs (Intel Xeon).", "LDA single point with band energies, 4 runs (2 atoms, 9×9×9 k-mesh): from 1 s (bands at 11 k-points) to 4 s (bands at 332 k-points) on 4 vCPUs (Intel Xeon), summing to 9 s.", "Together these used 1.7 vCPU-minutes."]}}